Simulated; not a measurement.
{"formula": "NdCu2Ge2", "space_group": "I4/mmm", "property": "vacancy", "of": {"defect": "Ge vacancy", "charge": 0}, "method": {"name": "r²SCAN supercell, relaxed in a fixed cell", "program": "our DFT code", "known_error": "In 25 pure metals the vacancy's energy was 0.3 eV from the measured one on average and up to 1.1 eV off; no alloy or metallic compound was checked, and of magnetic compounds only two oxides, whose O vacancies were 0.3 and 0.9 eV too high."}, "notes": ["It is in a supercell of 50 atoms that repeats every 9.3 Å.", "The 4f electrons of Nd are held in the core, so their moments are left out, and their number can't change beside a vacancy.", "In the compound the chemical potential of Ge is at most its element's, and wherever it is lower, the vacancy costs less by as much.", "The remaining notes are on the crystal's structure and ground state.", "Nd is calculated as trivalent, with its 4f electrons held in the core, so their moment and levels are left out. Its PAW file is pslibrary's, regenerated with an added f projector that was set by agreement with VASP."], "caution": "Some of these results are doubtful; see the notes after them.", "structure": {"cell": {"a": 4.137, "c": 10.188}, "sites": [["Nd", "2a", 0, 0, 0], ["Cu", "4d", 0, 0.5, 0.25], ["Ge", "4e", 0, 0, 0.3768]], "relaxed_in": "r²SCAN", "starting_structure": "a calculated one from the Materials Project"}, "values": {"formation_energy_with_its_atom_put_in_its_element_eV": 2.14, "the_same_with_no_atom_moved_eV": 2.39, "element_as": "Ge (space group Fd-3m)", "change_of_net_moment_without_4f_moments_muB": 0.0}, "ground_state": {"method": "r²SCAN", "program": "our DFT code", "energy_above_hull_meV_per_atom": 0, "magnetic_order_without_4f_moments": "none"}, "notes_on_the_results": {"notes": ["The energy with no atom moved is rough, since it adds the gain by relaxing as found on the relaxation's coarser k-points.", "Relaxing moves the nearest atoms: 4 Cu by 0.18 Å inwards; 1 Ge by 0.22 Å inwards.", "The final run's finer k-points raised the vacancy's energy by 0.18 eV, which is included. A learned potential (PET-OMat) gave DFT its first guess, and found no other low minimum by pushing the atoms around this vacancy."]}, "run_times": {"this_property": ["The learned potential PET-OMat, relaxations of a supercell with a vacancy (49 atoms, 1 defect position): 29 s on 16 vCPUs (AMD EPYC).", "Our DFT code, r²SCAN relaxation in a fixed cell, 2 runs (18 k-points, 4 steps): 48 s (50 atoms) and 56 s (49 atoms) on 16 vCPUs.", "Our DFT code, r²SCAN single point, 5 runs: from 43 s (5 atoms, 2,000 k-points) to 6.2 min (49 atoms, 200 k-points) on 16 vCPUs (AMD EPYC), summing to 10 min.", "Our DFT code, r²SCAN single point (5 atoms, 180 k-points): 15 s on 4 vCPUs (AMD EPYC).", "Together these used 3.4 vCPU-hours.", "Its runs, timed or not, include those on the perfect crystal, but not any shared ones behind its element's energy."]}}